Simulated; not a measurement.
{"formula": "CaSO4·2H2O", "space_group": "C2/c", "property": "spin–orbit splittings at the band edges", "method": {"name": "r²SCAN with spin–orbit coupling", "program": "dft", "known_error": "In our tests on 11 semiconductors with no atom heavier than tellurium, r²SCAN's split-off energies were typically 5% under the measured ones (in Carrier and Wei, arXiv:cond-mat/0403409), while its gaps are usually too narrow, and its spin splittings have had only one test against measurement (Sakano et al., arXiv:1205.3005)."}, "notes": ["The bands, and so the gap, were made self-consistent with spin–orbit coupling, with no atom moved.", "The crystal has an inversion, which with time reversal keeps every level twofold, so no band's spins are split.", "The remaining notes are on the crystal's structure and ground state.", "The gap in r²SCAN+rVV10 is typically 20 to 30% too narrow, by our tests."], "structure": {"cell": {"a": 5.602, "b": 15.268, "c": 6.236, "beta": 116.23}, "sites": [["Ca", "4e", 0, 0.174, 0.25], ["H", "8f", -0.0216, 0.4248, 0.0391], ["H", "8f", 0.2455, 0.4975, 0.5171], ["S", "4e", 0, 0.8303, 0.25], ["O", "8f", 0.1502, 0.2259, 0.6576], ["O", "8f", 0.1842, 0.1157, 0.9531], ["O", "8f", 0.2112, 0.4352, 0.521]], "relaxed_in": "r²SCAN+rVV10", "starting_structure": "a calculated one from the Materials Project"}, "values": {"r²SCAN_gap_without_the_coupling_eV": 6.35, "r²SCAN_gap_with_the_coupling_eV": 6.35, "valence_top_at": "Γ", "conduction_bottom_at": "Γ", "valence_spin_splitting_meV": 0, "valence_spin_splitting_coefficient_α_eV_Å": 0, "conduction_spin_splitting_meV": 0, "conduction_spin_splitting_coefficient_α_eV_Å": 0}, "ground_state": {"method": "r²SCAN+rVV10", "program": "dft", "energy_above_hull_meV_per_atom": 19, "magnetic_order": "none"}, "notes_on_the_results": {"notes": ["Without the coupling, neither edge is a threefold level that lies clear of the other bands, so no split-off energy is given.", "The remaining notes are on the crystal's structure and ground state.", "Another structure of this formula, a measured one (COD 2300258) in space group C2/c too but with its atoms arranged differently, lies 17 meV per atom below the crystal."]}, "run_times": {"this_property": ["r²SCAN single point (24 atoms, 40 k-points): 11 s on 4 vCPUs (AMD EPYC).", "r²SCAN single point (24 atoms, 192 k-points): 9 s on 16 vCPUs (AMD EPYC).", "r²SCAN single point with band energies (24 atoms, 40 k-points, bands at 96 k-points): 9 s on 16 vCPUs (AMD EPYC).", "r²SCAN single point with band energies (24 atoms, 40 k-points, bands at 5 k-points): 11 s on 4 vCPUs (AMD EPYC).", "r²SCAN+SOC single point with band energies (24 atoms, 40 k-points, with a search for the band edges over many further k-points): 15 s on 16 vCPUs (AMD EPYC).", "Together these used 10 vCPU-minutes."]}}